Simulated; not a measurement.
{"formula": "SrCo2Ga2", "space_group": "Fddd", "property": "magnetic ordering temperature, exchange couplings and magnons", "method": {"name": "r²SCAN linear response, with a classical Monte Carlo", "program": "The DFT code and UppASD 6.0.2"}, "notes": ["The spins are turned slightly, with all the electrons free to relax, and the energy is mapped on E = −Σ J e·e over pairs of unit vectors, so a positive J favours parallel spins.", "The model leaves out anisotropy, which can hold a collinear order against a small gain.", "The Curie–Weiss temperature is much rougher than an ordering temperature, and can have the wrong sign where couplings compete.", "A coupling's neighbours are the number of such pairs that an atom of its first site has, on average.", "The remaining notes are on the crystal's structure and ground state.", "r²SCAN puts the magnetic metals Cr, Fe and Co too low in energy beside many of their compounds, so one that has been made can seem unstable, most of all where that element is among its competing phases.", "r²SCAN can give a metal moments that are too large, or that the real one lacks, and can choose the wrong order."], "caution": "Some of these results are doubtful; see the notes after them.", "structure": {"origin_choice": 2, "cell": {"a": 5.693, "b": 9.903, "c": 13.29}, "sites": [["Sr", "8a", 0.125, 0.125, 0.125], ["Co", "16g", 0.125, 0.125, 0.5056], ["Ga", "16f", 0.125, 0.4479, 0.125]], "relaxed_in": "r²SCAN", "starting_structure": "a calculated one from the Alexandria database"}, "values": {"neel_temperature_K": null, "mean_field_temperature_K": null, "curie_weiss_temperature_K": -335, "model_keeps_the_order": false, "magnon_bandwidth_meV": null, "mean_spins_with_what_they_induce_μB": {"Co": 0.83}, "chief_couplings": [{"pair": "Co–Co", "distance_Å": 2.86, "neighbours": 2, "spins": "parallel", "J_meV": -3.1}, {"pair": "Co–Co", "distance_Å": 3.17, "neighbours": 1, "spins": "opposed", "J_meV": 19.1}, {"pair": "Co–Co", "distance_Å": 4.38, "neighbours": 4, "spins": "opposed", "J_meV": -12.0}, {"pair": "Co–Co", "distance_Å": 4.49, "neighbours": 2, "spins": "opposed", "J_meV": -18.2}, {"pair": "Co–Co", "distance_Å": 5.71, "neighbours": 2, "spins": "parallel", "J_meV": -1.4}, {"pair": "Co–Co", "distance_Å": 5.71, "neighbours": 2, "spins": "parallel", "J_meV": 1.2}, {"pair": "Co–Co", "distance_Å": 5.95, "neighbours": 4, "spins": "opposed", "J_meV": -1.9}, {"pair": "Co–Co", "distance_Å": 6.05, "neighbours": 2, "spins": "opposed", "J_meV": -2.7}]}, "ground_state": {"method": "r²SCAN", "program": "dft", "energy_above_hull_meV_per_atom": 215, "magnetic_order": "antiferromagnetic"}, "notes_on_the_results": {"notes": ["In this calculation it is a metal.", "All of one atom's couplings add up to: Co +83.5 meV. In such a sum each counts as positive where it favours this order. The model fades them out between 12 and 24 Å, and each sum is of the faded ones, though the chief couplings are given whole. In the model, parallel spins lie 85 meV per spin above this order, with the structure held.", "Cooled in UppASD, the model ends in a spiral or canted state, 1.7 meV per spin below this order. That gain is 3.9% of the cooled state's energy. In that state the Co–Co pairs at 3.17 Å that are opposed in this order have a mean cosine of +0.02, and the Co–Co pairs at 4.38 Å that are opposed in this order have a mean cosine of −0.87.", "In a classical Monte Carlo (UppASD) the cooled state orders at 221 K, against 336 K in mean field. Since that state isn't the collinear order that was calculated, neither of its temperatures is given as a value. Couplings from small turns may not hold so far from the calculated order, so they suggest only that turning some spins would lower it. Moments this small change their size as they turn, which the model leaves out, so the temperatures may be wrong by a factor of two or more.", "The response is on a k-mesh of 600 points, with a smearing of 0.1 eV.", "A metal's distant couplings converge slowly. In our test on 142 metals of up to 16 atoms, by the force theorem, a k-mesh 1.5 times as fine, with the couplings faded out by 36 Å, changed the mean-field temperature by a median 1%. It changed those stiffnesses and magnon speeds that we would give as values by a median 3%, and one in ten by over 14%, and it reversed the order's stability against small turns in 9 of the metals."]}, "run_times": {"this_property": ["r²SCAN single point (10 atoms, 96 k-points, spin-polarised, light settings): 14 s on 4 vCPUs (Intel Xeon).", "r²SCAN single point with exchange couplings (10 atoms, 600 k-points, spin-polarised): 13 min on 16 vCPUs (Intel Xeon).", "UppASD, classical Heisenberg Monte Carlo temperature scan with the model's ground state (4 spins and 2,464 couplings per cell, supercells of some thousands of spins): 12 min on 2 vCPUs (Intel Xeon).", "Together these used 4.0 vCPU-hours."]}}